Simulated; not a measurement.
{"formula": "LiH3As2O7", "space_group": "C2/m", "property": "phonon spectrum", "method": {"name": "harmonic phonons by finite displacements in r²SCAN", "program": "The DFT code for the forces and phonopy 4.13 for the interpolation, with our own scripts for the force constants and sums", "known_error": "In our tests of r²SCAN on insulators without moments, the highest optical frequency at Γ, without any longitudinal shift, was typically 1.3% from the measured one (91 crystals) and the entropy at 298 K 1.2% (62), with nine in ten within about 6 and 4%, but one soft polar mode was 30% too low."}, "notes": ["The force constants are from frozen waves at 6 distinct wavevectors, on a superlattice that is at least 11 Å across.", "The LO–TO splitting is from Born charges and ε∞ found by perturbation theory with r²SCAN.", "The optical frequencies at Γ are without the shift of the longitudinal modes.", "The sums over the modes are given whether or not the crystal survives to each temperature, and leave out anharmonicity and thermal expansion.", "An instability between the calculated wavevectors could be missed, as could a weak one to a uniform strain.", "The Debye temperature is that of a Debye spectrum with the same mean frequency, and can lie far from the usual one, which rests on the sound waves.", "The dispersion's lines are in the reciprocal axes of the conventional cell, and run from Γ up to the wave that doubles the primitive cell. A point with * is interpolated, which is least sure for the lowest branches, and can make a real mode imaginary. At ζ = 0 the longitudinal modes have their shift for that direction.", "Wavevectors q are in the reciprocal axes of the conventional cell.", "The remaining notes are on the crystal's structure and ground state.", "The gap in r²SCAN is typically 20 to 30% too narrow, by our tests."], "values": {"has_imaginary_modes": false, "highest_frequency_cm-1": 3580, "optical_frequencies_at_gamma_cm-1": [50, 67, 108, 132, 135, 186, 192, 196, 199, 204, 213, 230, 232, 232, 238, 258, 264, 269, 283, 286, 294, 307, 317, 318, 341, 349, 352, 360, 372, 378, 386, 405, 406, 445, 457, 466, 467, 499, 523, 529, 542, 557, 561, 569, 592, 592, 629, 674, 674, 680, 683, 687, 727, 748, 771, 777, 797, 804, 805, 942, 961, 963, 972, 1155, 1157, 1165, 1168, 1262, 1269, 2723, 2764, 3512, 3524, 3550, 3553], "highest_longitudinal_frequency_at_gamma_cm-1": 3580, "frequencies_at_zone_boundary_cm-1": {"q = (1/2, 1/2, 0)": [46, 58, 61, 67, 80, 90, 127, 136, 165, 175, 188, 196, 200, 224, 231, 235, 240, 264, 264, 269, 281, 282, 289, 292, 307, 320, 326, 331, 344, 348, 355, 372, 382, 398, 408, 414, 441, 458, 475, 476, 511, 526, 535, 541, 553, 565, 570, 597, 606, 622, 662, 684, 688, 690, 701, 726, 750, 773, 776, 795, 810, 831, 947, 961, 973, 984, 1154, 1158, 1164, 1169, 1266, 1266, 2734, 2771, 3513, 3531, 3556, 3567], "q = (1/2, 1/2, 1/2)": [50, 71, 78, 96, 99, 107, 126, 141, 150, 180, 186, 194, 214, 224, 226, 232, 237, 265, 266, 272, 279, 284, 296, 306, 310, 321, 328, 328, 330, 340, 357, 368, 386, 394, 399, 402, 428, 458, 487, 489, 520, 529, 537, 550, 557, 562, 572, 606, 608, 611, 662, 682, 685, 692, 698, 731, 759, 770, 779, 788, 813, 816, 943, 961, 969, 969, 1157, 1159, 1164, 1168, 1267, 1267, 2725, 2808, 3514, 3529, 3554, 3556], "q = (1, 0, 1/2)": [53, 61, 64, 77, 93, 95, 140, 141, 171, 181, 184, 203, 210, 214, 219, 240, 242, 243, 258, 261, 271, 281, 305, 313, 314, 317, 324, 327, 349, 350, 367, 374, 383, 388, 396, 411, 429, 457, 486, 486, 489, 502, 554, 562, 563, 565, 579, 605, 620, 644, 647, 673, 682, 685, 697, 727, 768, 770, 780, 789, 800, 808, 944, 963, 964, 976, 1155, 1158, 1164, 1172, 1264, 1271, 2718, 2841, 3512, 3522, 3549, 3555], "q = (1, 0, 0)": [62, 78, 83, 83, 89, 92, 128, 131, 136, 150, 178, 184, 220, 220, 233, 243, 251, 267, 269, 271, 277, 280, 287, 293, 307, 310, 321, 341, 341, 355, 361, 373, 376, 396, 412, 412, 440, 455, 461, 494, 504, 530, 535, 541, 562, 564, 571, 606, 613, 634, 646, 679, 681, 698, 713, 736, 751, 768, 776, 798, 809, 825, 940, 961, 976, 989, 1155, 1156, 1158, 1171, 1265, 1267, 2723, 2785, 3512, 3525, 3553, 3577], "q = (0, 0, 1/2)": [70, 74, 75, 93, 100, 119, 138, 150, 153, 158, 164, 183, 208, 214, 228, 252, 256, 266, 274, 282, 283, 287, 287, 312, 312, 318, 318, 321, 343, 344, 348, 357, 360, 388, 404, 423, 423, 470, 470, 513, 526, 538, 538, 540, 553, 554, 566, 587, 604, 632, 669, 676, 683, 691, 696, 737, 748, 769, 779, 800, 807, 833, 940, 961, 962, 970, 1152, 1162, 1164, 1170, 1264, 1271, 2726, 2788, 3512, 3523, 3559, 3564]}, "dispersion_cm-1": {"(ζ, 0, 0)": {"ζ = 0": [0, 0, 0, 50, 67, 108, 132, 140, 187, 192, 196, 199, 204, 214, 230, 232, 238, 238, 258, 264, 269, 283, 286, 296, 307, 318, 334, 341, 352, 360, 363, 372, 379, 386, 405, 406, 445, 466, 466, 497, 499, 523, 529, 542, 558, 569, 574, 592, 607, 629, 674, 674, 683, 687, 698, 727, 754, 771, 777, 804, 805, 830, 961, 963, 970, 972, 1155, 1157, 1165, 1171, 1262, 1269, 2764, 2766, 3512, 3524, 3550, 3574], "ζ = 1/2*": [49, 51, 64, 73, 77, 82, 128, 141, 165, 173, 184, 192, 194, 228, 232, 237, 241, 262, 266, 267, 276, 283, 292, 294, 305, 318, 319, 327, 349, 353, 367, 375, 383, 392, 404, 412, 441, 463, 464, 498, 501, 514, 535, 547, 560, 562, 583, 588, 607, 638, 659, 676, 685, 694, 702, 728, 753, 770, 776, 804, 806, 827, 950, 962, 974, 980, 1155, 1156, 1162, 1171, 1264, 1268, 2737, 2783, 3512, 3524, 3551, 3575], "ζ = 1": [62, 78, 83, 83, 89, 92, 128, 131, 136, 150, 178, 184, 220, 220, 233, 243, 251, 267, 269, 271, 277, 280, 287, 293, 307, 310, 321, 341, 341, 355, 361, 373, 376, 396, 412, 412, 440, 455, 461, 494, 504, 530, 535, 541, 562, 564, 571, 606, 613, 634, 646, 679, 681, 698, 713, 736, 751, 768, 776, 798, 809, 825, 940, 961, 976, 989, 1155, 1156, 1158, 1171, 1265, 1267, 2723, 2785, 3512, 3525, 3553, 3577]}, "(0, ζ, 0)": {"ζ = 0": [0, 0, 0, 50, 67, 108, 132, 135, 186, 192, 196, 199, 213, 213, 230, 232, 232, 238, 258, 265, 269, 283, 286, 294, 307, 317, 329, 341, 349, 352, 360, 372, 378, 386, 406, 435, 445, 457, 466, 467, 506, 523, 542, 554, 557, 561, 569, 592, 592, 631, 674, 680, 683, 687, 703, 727, 749, 771, 777, 797, 805, 831, 942, 961, 972, 991, 1155, 1157, 1168, 1170, 1262, 1269, 2723, 2764, 3512, 3550, 3553, 3555], "ζ = 1/2*": [41, 57, 65, 68, 87, 94, 130, 130, 163, 167, 190, 196, 213, 225, 228, 232, 247, 250, 263, 270, 279, 280, 292, 293, 302, 319, 324, 337, 346, 356, 358, 368, 387, 389, 404, 427, 441, 457, 459, 482, 512, 527, 537, 547, 552, 567, 568, 596, 607, 614, 668, 679, 682, 690, 716, 729, 748, 770, 777, 798, 806, 829, 940, 967, 968, 991, 1154, 1157, 1163, 1171, 1265, 1267, 2723, 2773, 3513, 3537, 3553, 3568], "ζ = 1": [62, 78, 83, 83, 89, 92, 128, 131, 136, 150, 178, 184, 220, 220, 233, 243, 251, 267, 269, 271, 277, 280, 287, 293, 307, 310, 321, 341, 341, 355, 361, 373, 376, 396, 412, 412, 440, 455, 461, 494, 504, 530, 535, 541, 562, 564, 571, 606, 613, 634, 646, 679, 681, 698, 713, 736, 751, 768, 776, 798, 809, 825, 940, 961, 976, 989, 1155, 1156, 1158, 1171, 1265, 1267, 2723, 2785, 3512, 3525, 3553, 3577]}, "(0, 0, ζ)": {"ζ = 0": [0, 0, 0, 50, 67, 108, 132, 135, 187, 192, 196, 199, 204, 215, 230, 232, 235, 238, 258, 264, 269, 283, 286, 297, 307, 318, 341, 343, 352, 355, 360, 372, 380, 386, 405, 406, 445, 463, 466, 499, 516, 523, 529, 542, 559, 569, 585, 592, 605, 629, 674, 674, 683, 683, 687, 727, 762, 771, 777, 804, 805, 838, 942, 961, 963, 972, 1155, 1157, 1165, 1172, 1269, 1276, 2744, 2764, 3512, 3524, 3550, 3574], "ζ = 1/4*": [50, 53, 64, 68, 92, 101, 132, 141, 167, 172, 181, 192, 203, 223, 224, 247, 247, 256, 271, 274, 274, 278, 289, 298, 307, 317, 323, 337, 347, 350, 352, 373, 376, 387, 403, 414, 434, 465, 468, 511, 516, 526, 533, 544, 560, 561, 574, 589, 604, 631, 671, 675, 681, 689, 693, 729, 756, 770, 778, 802, 806, 836, 941, 961, 963, 971, 1153, 1159, 1164, 1172, 1267, 1274, 2733, 2779, 3512, 3523, 3555, 3568], "ζ = 1/2": [70, 74, 75, 93, 100, 119, 138, 150, 153, 158, 164, 183, 208, 214, 228, 252, 256, 266, 274, 282, 283, 287, 287, 312, 312, 318, 318, 321, 343, 344, 348, 357, 360, 388, 404, 423, 423, 470, 470, 513, 526, 538, 538, 540, 553, 554, 566, 587, 604, 632, 669, 676, 683, 691, 696, 737, 748, 769, 779, 800, 807, 833, 940, 961, 962, 970, 1152, 1162, 1164, 1170, 1264, 1271, 2726, 2788, 3512, 3523, 3559, 3564]}}, "density_of_states": {"bin_width_cm-1": 200, "percent_of_modes": [16, 28, 17, 16, 8, 5, 3, 0, 0, 0, 0, 0, 0, 2, 1, 0, 0, 5]}, "mean_frequency_cm-1": 717, "mean_frequency_by_element_cm-1": {"Li": 367, "H": 1640, "As": 316, "O": 485}, "debye_temperature_of_the_mean_frequency_K": 1375, "widest_gap_cm-1": 1440, "branch_groups": [{"branches": 37, "range_cm-1": [0, 445], "kinetic_energy_percent": {"O": 61, "As": 25, "Li": 12}}, {"branches": 22, "range_cm-1": [455, 780], "kinetic_energy_percent": {"O": 65, "H": 19, "As": 10}}, {"branches": 3, "range_cm-1": [788, 849], "kinetic_energy_percent": {"O": 88}}, {"branches": 4, "range_cm-1": [940, 991], "kinetic_energy_percent": {"H": 46, "O": 45}}, {"branches": 4, "range_cm-1": [1152, 1178], "kinetic_energy_percent": {"H": 91}}, {"branches": 2, "range_cm-1": [1262, 1278], "kinetic_energy_percent": {"H": 94}}, {"branches": 2, "range_cm-1": [2718, 2850], "kinetic_energy_percent": {"H": 93}}, {"branches": 1, "range_cm-1": [3512, 3514], "kinetic_energy_percent": {"H": 94}}, {"branches": 3, "range_cm-1": [3522, 3580], "kinetic_energy_percent": {"H": 94}}], "zero_point_energy_meV_per_atom": 133.3, "vibrational_free_energy_meV_per_atom": {"50 K": 133, "100 K": 132, "200 K": 126, "298 K": 114, "600 K": 51, "1000 K": -82}, "vibrational_entropy_J_per_K_mol_atoms": {"50 K": 1.0, "100 K": 3.3, "200 K": 8.7, "298 K": 13.8, "600 K": 26.1, "1000 K": 36.9}, "isochoric_heat_capacity_J_per_K_mol_atoms": {"50 K": 1.9, "100 K": 5.1, "200 K": 10.9, "298 K": 14.7, "600 K": 19.9, "1000 K": 22.1}, "isochoric_specific_heat_at_298_K_J_per_g_K": 0.702, "mean_on_site_force_constant_N_per_m": {"Li": 60, "H": 239, "As": 708, "O": 351}, "rms_displacement_along_one_axis_at_298_K_Å": {"Li": 0.129, "H": 0.16, "As": 0.086, "O": 0.111}, "rms_displacement_along_one_axis_at_0_K_Å": {"Li": 0.087, "H": 0.133, "As": 0.037, "O": 0.061}, "rms_displacement_by_axis_at_298_K_Å": {"Li": {"a": 0.136, "b": 0.135, "c": 0.12}, "H": {"a": 0.167, "b": 0.164, "c": 0.155}, "As": {"a": 0.086, "b": 0.091, "c": 0.084}, "O": {"a": 0.116, "b": 0.111, "c": 0.109}}}, "structure": {"cell": {"a": 11.465, "b": 9.175, "c": 5.62, "beta": 115.52}, "sites": [["Li", "4g", 0, 0.1512, 0], ["H", "4i", 0.3121, 0, 0.6743], ["H", "8j", 0.1309, 0.1522, 0.5058], ["As", "4h", 0, 0.3472, 0.5], ["As", "4i", 0.2707, 0, 0.0443], ["O", "4i", 0.1336, 0, 0.0674], ["O", "4i", 0.2325, 0, 0.7106], ["O", "4i", 0.4233, 0, 0.5902], ["O", "8j", 0.0747, 0.2197, 0.3709], ["O", "8j", 0.1368, 0.346, 0.8389]], "relaxed_in": "r²SCAN", "starting_structure": "a measured one from the Crystallography Open Database"}, "ground_state": {"method": "r²SCAN", "program": "dft", "energy_above_hull_meV_per_atom": 0, "magnetic_order": "none"}, "notes_on_the_results": {"notes": ["The zone's boundary is listed only where a wave doubles the cell. The softest mode there has 57% of its kinetic energy on As and 42% on O."]}, "run_times": {"this_property": ["r²SCAN single point (26 atoms, 48 k-points): 23 s on 4 vCPUs (AMD EPYC).", "r²SCAN single point, 191 runs: from 5 s (26 atoms, 48 k-points) to 23 s (52 atoms, 24 k-points) on 16 vCPUs (AMD EPYC), summing to 45 min.", "r²SCAN DFPT permittivity and Born charges with their ground state (26 atoms, 36 k-points, further k-points of its own for the field's response): 16 s on 16 vCPUs (AMD EPYC).", "phonopy, phonon spectrum and thermal properties from given force constants (26 atoms): 21 s on 4 vCPUs (Intel Xeon).", "phonopy, phonon density of states from given force constants (26 atoms): 7 s on 4 vCPUs (Intel Xeon).", "phonopy, phonon dispersion from given force constants (26 atoms): 2 s on 4 vCPUs (Intel Xeon).", "Together these used 12 vCPU-hours."]}}